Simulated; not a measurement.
{"what": "The passage of one Sn atom through graphene with a four-atom hole (one C and its three neighbours).", "series": ["Metals through graphene with a four-atom hole (one C and its three neighbours) (the metal changes)", "Sn through openings in graphene (the opening changes)"], "method": "Plane-wave PAW DFT in our DFT code, with a smooth cutoff about 390 eV, Gaussian smearing of 0.05 eV, a dipole correction and a search for lower electronic states at each minimum and top. Structures, and every value that names no other method, are from r²SCAN+rVV10 on a shifted 2×2 k-mesh, at its own lattice constant. The values of HSE06+rVV10, rev-vdW-DF2, RPBE are single points at those structures, and not their own minima or saddles. HSE06's rVV10 has our DFT code's own fitted damping. RPBE has no dispersion. Each value under energies includes the change that r²SCAN+rVV10 gave on a shifted 4×4 k-mesh. The periodic cell is neutral, with one guest, and the sheet free-standing, with no substrate, metal film or field. Energies are static, with no zero-point or thermal terms, and with collinear spin and no spin–orbit coupling.", "search": "The learned potential PET-MAD-S 1.6 proposed the structures: it dropped the atom on up to ten spots of each face (or of one, where they're alike) and put it at 16 random places in the sheet, all within 3.0 Å of the defect's middle, and relaxed 4 ways through, of which 2 had their minima relaxed in DFT. The minima and tops given here were then relaxed in r²SCAN+rVV10, with every atom free and the cell fixed, the tops by a climbing elastic band. The atom was also dropped into the widest channel in r²SCAN+rVV10 itself. The path is the lowest over all those hops, which may be joined through copies by symmetry. Hops that looked far lower than the highest weren't climbed. No path was tried on which the atom stays behind in place of one of the sheet's, so a lower route may exist.", "lab_check": "The barriers are unchecked, as we found no measured one for a metal's passage through a known opening. Against related measurements, mostly on supported sheets or bulk crystals, r²SCAN+rVV10 missed two of our marks. Taking a top under the free atom's energy plus 0.3 eV as passable, it gave 4 of 5 reported outcomes (3 of them inferred with DFT's help), but not the only one that was blocked, Au at bilayer silica. For K on graphene it gave a binding 46% (0.46 eV) stronger, and a height just over 7% lower, than those on graphite, against marks of 25% and 7%. It met our marks on 6 bond lengths in graphene's holes (1.2% off on average; 4 are EXAFS fits of N-doped carbon powders) and on adatoms' sites and magnetism (5 of 6 right, but not Co's site).", "known_errors": "The search can miss a lower path or minimum. A second one, with other random starts and twice the effort, moved 5 of 58 random cases' barriers by over 0.1 eV: one down by 0.4 eV (53%), and four up by 8 to 14%. Another learned potential led DFT to a barrier over 0.1 eV lower in 2 of 27 (by 4 to 5%), and to such a deeper minimum in 1 of 28 (by 7% of its binding). Cells about twice as large moved 10 barriers by 0.05 eV on average (1.5% of their mean, but 45% of the smallest), and their binding energies by up to 7%, though the cases that depend most on the k-mesh weren't among them. In 4 cases VASP, on the same structures, differed by up to 0.02 eV in the barrier (at most 8%) and up to 0.13 eV in the binding energy (29% of that one).", "definitions": "A minimum counts if the guest has pulled none of the sheet's atoms from its place and lies within 3.8 Å of the defect's axis, or else only where no other was found. A landing is the lowest such one that an atom dropped from that side relaxed into, which can lie within the sheet, or at which the proposed paths stopped at over 0.5 Å from the middle on that side, if the way from there has the same top. A barrier is the path's top over that landing, so it leaves out the energy to get away again afterwards. The binding energy is the free atom's and the empty sheet's, less that of the deepest minimum that counts, which needn't lie on the path. A height is over the sheet's middle plane, as that lies about the atom. The solid metal is β-Sn.", "doubts": ["Some of these results are doubtful; see the notes after them."], "empty_sheet": {"cell": "C68", "unstrained_lattice_constant_A": 2.455, "faces_are_alike": true, "widest_straight_channel_radius_to_the_nuclei_A": 2.25, "buckling_A": 0.0, "cell_moment_muB": {"r²SCAN+rVV10": 1.0, "HSE06+rVV10": 1.0, "rev-vdW-DF2": 0.0, "RPBE": 0.0}, "about_the_moments": "On the finer k-mesh r²SCAN+rVV10 gives the cell 1.23 μB, so these moments, and the splitting of any levels, come partly from the coarser one.", "work_function_of_the_upper_face_eV": 4.83, "about": "This is the lowest form that was found from starts near the plain cut. One whose atoms have hopped to other sites could be lower.", "largest_move_as_the_opening_relaxed_A": 0.43}, "free_atom_moment_muB": {"r²SCAN+rVV10": 2.0, "HSE06+rVV10": 2.0, "rev-vdW-DF2": 2.0, "RPBE": 2.0}, "outcome": "In r²SCAN+rVV10 the opening holds the atom 1.9 eV more tightly than the perfect sheet does, so getting away costs more than passing.", "energies": {"barrier_from_above_eV": {"r²SCAN+rVV10": 1.64, "HSE06+rVV10": 1.46, "rev-vdW-DF2": 1.87, "RPBE": 2.11}, "binding_energy_eV": {"r²SCAN+rVV10": 2.37, "HSE06+rVV10": 2.44, "rev-vdW-DF2": 2.12, "RPBE": 1.24}, "top_over_the_free_atom_eV": {"r²SCAN+rVV10": -0.72, "HSE06+rVV10": -0.98, "rev-vdW-DF2": -0.25, "RPBE": 0.87}, "deepest_minimum_over_the_solid_metal_eV": {"r²SCAN+rVV10": 1.02}, "top_over_the_solid_metal_eV": {"r²SCAN+rVV10": 2.67}, "deepest_minimum_over_an_adatom_on_the_perfect_sheet_eV": {"r²SCAN+rVV10": -1.91, "HSE06+rVV10": -1.98, "rev-vdW-DF2": -1.65, "RPBE": -1.27}, "top_over_an_adatom_on_the_perfect_sheet_eV": {"r²SCAN+rVV10": -0.26, "HSE06+rVV10": -0.52, "rev-vdW-DF2": 0.23, "RPBE": 0.85}}, "agreement": {"barrier_from_above": "The 4 functionals span 0.65 eV (40% of r²SCAN+rVV10's value), and agree on the sign.", "binding_energy": "The 4 functionals span 1.20 eV (51% of r²SCAN+rVV10's value), and agree on the sign.", "top_over_the_free_atom": "The 4 functionals span 1.85 eV (257% of r²SCAN+rVV10's value), and differ in sign."}, "rates": {"about": "log₁₀ of the passages a second of an atom at the upper landing, by Arrhenius's law with an assumed, and not calculated, attempt frequency of 10¹³ per second. It leaves out getting away on the far side, and the atom's leaving by easier ways.", "at_100_C": {"r²SCAN+rVV10": -9.1, "HSE06+rVV10": -6.7, "rev-vdW-DF2": -12.3, "RPBE": -15.5, "spread_in_decades": 8.8}, "at_400_C": {"r²SCAN+rVV10": 0.7, "HSE06+rVV10": 2.1, "rev-vdW-DF2": -1.0, "RPBE": -2.8, "spread_in_decades": 4.9}}, "landing_from_above": {"height_A": 1.6, "nearest_neighbours_A": {"C": [2.15, 2.15]}, "guest_hirshfeld_moment_muB": 0.04, "guest_bader_charge_e": 0.96, "sheet_bonds_opened": ["C–C from 1.74 to 2.64 Å"], "largest_move_of_a_sheet_atom_A": 0.67, "cell_moment_muB": {"r²SCAN+rVV10": 1.0, "HSE06+rVV10": 1.0, "rev-vdW-DF2": 0.64, "RPBE": 0.86}, "work_function_of_the_upper_face_eV": 4.63}, "top_of_the_path": {"height_A": -0.02, "nearest_neighbours_A": {"C": [2.14, 2.15, 2.34, 2.34]}, "guest_hirshfeld_moment_muB": 0.0, "guest_bader_charge_e": 1.52, "sheet_bonds_opened": ["C–C from 1.74 to 2.75 Å", "C–C from 1.73 to 2.75 Å"], "largest_move_of_a_sheet_atom_A": 0.72, "cell_moment_muB": {"r²SCAN+rVV10": 0.0, "HSE06+rVV10": 0.0, "rev-vdW-DF2": 0.0, "RPBE": 0.0}, "about_the_moments": "On the finer k-mesh r²SCAN+rVV10 gives the cell 0.49 μB, so these moments, and the splitting of any levels, come partly from the coarser one.", "work_function_of_the_upper_face_eV": 4.5, "energy_of_bending_the_sheet_alone_eV": 4.77}, "path": {"about": "From above to below, in r²SCAN+rVV10, without the finer mesh. Energies count from the landing from above, and the images' include the smearing's entropy.", "steps": [{"minimum_eV": 0.0, "height_A": 1.6, "nearest_neighbours_A": {"C": [2.15, 2.15]}}, {"hop": "climbed", "top_eV": 1.28, "images_height_A": [1.6, 1.33, 1.55, 0.47, 0.13], "images_eV": [0.0, 0.52, 0.09, 1.28, 1.18], "images_cell_moment_muB": [1.0, 2.0, 1.0, 0.0, 0.0], "its_dips_relaxed": [{"minimum_eV": 0.0, "height_A": 1.6, "nearest_neighbours_A": {"C": [2.15, 2.15]}}]}, {"minimum_eV": 1.18, "height_A": 0.13, "nearest_neighbours_A": {"C": [2.18, 2.19, 2.38, 2.38]}}, {"hop": "climbed", "top_eV": 1.67, "images_height_A": [0.13, 0.03, -0.02, -0.06, -0.13], "images_eV": [1.18, 1.43, 1.67, 1.41, 1.18], "images_cell_moment_muB": [0, 0, 0, 0, 0]}, {"minimum_eV": 1.18, "height_A": -0.13, "nearest_neighbours_A": {"C": [2.18, 2.19, 2.38, 2.38]}}, {"hop": "a copy of another by symmetry", "top_eV": 1.28, "images_height_A": [-0.13, -0.47, -1.55, -1.33, -1.6], "images_eV": [1.18, 1.28, 0.09, 0.52, 0.0], "images_cell_moment_muB": [0.0, 0.0, 1.0, 2.0, 1.0], "its_dips_relaxed": [{"minimum_eV": 0.0, "height_A": -1.6, "nearest_neighbours_A": {"C": [2.15, 2.15]}}]}, {"minimum_eV": 0.0, "height_A": -1.6, "nearest_neighbours_A": {"C": [2.15, 2.15]}}], "crosses_this_far_from_the_axis_A": 0.6}, "structures": {"about": "Cartesian positions in Å, from r²SCAN+rVV10, of the guest and of 24 of the sheet's atoms about its way.", "cell": [[14.728, 0.0, 0.0], [-7.364, 12.755, 0.0], [0.0, 0.0, 14.0]], "empty": ["C -0.87 2.08 0.00", "C -1.16 3.49 0.00", "C 1.37 -1.79 0.00", "C 2.44 -2.75 0.00", "C 2.23 -0.29 0.00", "C 3.61 -0.74 0.00", "C 0.87 2.08 0.00", "C 2.08 1.20 0.00", "C 0.00 4.28 0.00", "C 1.16 3.49 0.00", "C 3.71 -2.14 0.00", "C 4.84 -0.02 0.00", "C 3.50 2.02 0.00", "C 2.41 4.20 0.00", "C 3.61 3.46 0.00", "C -3.61 -0.74 0.00", "C -3.71 -2.14 0.00", "C -2.44 -2.76 0.00", "C -2.24 -0.28 0.00", "C -3.50 2.02 0.00", "C -2.09 1.21 0.00", "C 0.00 -4.04 0.00", "C -1.37 -1.79 0.00", "C 0.00 -2.41 0.00"], "landing_from_above": ["Sn 0.02 0.96 1.77", "C -1.33 2.05 0.50", "C -1.26 3.47 0.31", "C 1.39 -1.79 0.01", "C 2.46 -2.74 -0.01", "C 2.39 -0.23 0.00", "C 3.69 -0.75 -0.07", "C 1.32 2.04 0.43", "C 2.42 1.26 0.06", "C 0.00 4.18 0.32", "C 1.25 3.46 0.28", "C 3.74 -2.16 -0.05", "C 4.91 -0.02 -0.12", "C 3.66 2.04 -0.09", "C 2.46 4.21 0.07", "C 3.68 3.49 -0.04", "C -3.69 -0.75 -0.06", "C -3.74 -2.15 -0.04", "C -2.46 -2.74 0.00", "C -2.40 -0.22 0.02", "C -3.66 2.05 -0.07", "C -2.42 1.27 0.09", "C 0.00 -4.01 -0.01", "C -1.38 -1.79 0.02", "C 0.00 -2.39 0.01"], "top_of_the_path": ["Sn 0.48 0.28 -0.03", "C -1.21 1.89 -0.20", "C -1.16 3.36 -0.06", "C 1.03 -1.99 0.17", "C 2.33 -2.69 0.03", "C 2.60 0.21 -0.37", "C 3.70 -0.61 -0.27", "C 1.47 2.14 0.34", "C 2.69 1.55 0.00", "C 0.03 4.14 0.12", "C 1.32 3.51 0.27", "C 3.61 -2.05 -0.13", "C 4.96 0.05 -0.16", "C 3.87 2.23 0.02", "C 2.53 4.27 0.18", "C 3.79 3.62 0.13", "C -3.73 -0.83 -0.01", "C -3.83 -2.21 0.00", "C -2.58 -2.81 0.01", "C -2.40 -0.37 -0.03", "C -3.62 1.98 -0.02", "C -2.37 1.15 -0.08", "C -0.09 -4.12 0.01", "C -1.52 -1.89 0.01", "C -0.19 -2.62 0.06"]}, "notes_on_the_results": {"doubts": ["Another proposed path gave no reliable top, and could be lower."]}, "run_times": ["relaxation with r²SCAN+rVV10 in our DFT code (2 atoms): 4 s on 8 vCPUs (AMD EPYC).", "starting structures, relaxed by the learned potential PET-MAD-S 1.6 (68 atoms): 57 s on 4 vCPUs (AMD EPYC).", "r²SCAN+rVV10 relaxations in our DFT code, with searches for lower electronic states, 28 runs (68 to 69 atoms): 73 to 284 s each on 16 vCPUs (AMD EPYC, Intel Xeon).", "a search for resting places and paths, by the learned potential PET-MAD-S 1.6 (69 atoms): 1,298 s on 8 vCPUs (AMD EPYC).", "r²SCAN+rVV10 climbing elastic band in our DFT code, with a search for lower electronic states at its top, 4 runs (69 atoms): 283 to 4,422 s each on 16 vCPUs (AMD EPYC).", "single points in our DFT code, with searches for lower electronic states, by r²SCAN+rVV10, rev-vdW-DF2, RPBE, 4 runs (1 to 69 atoms): 168 to 587 s each on 16 vCPUs (AMD EPYC).", "HSE06+rVV10 single point in our DFT code, started from r²SCAN+rVV10's, with searches for lower electronic states, 3 runs (68 to 69 atoms): 35 to 44 s each on one H200.", "single points in our DFT code, with searches for lower electronic states, by r²SCAN+rVV10 (68 atoms): 141 s on 16 vCPUs (AMD EPYC).", "HSE06+rVV10 single point in our DFT code, started from r²SCAN+rVV10's, with searches for lower electronic states (1 atoms): 22 s on one H100.", "r²SCAN+rVV10 relaxation of the solid metal in our DFT code (2 atoms): 16 s on 8 vCPUs (AMD EPYC)."]}